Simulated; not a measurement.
{"formula": "InSb2Te4", "space_group": "R-3m", "property": "pair of antisites", "of": {"defect": "In and Sb on each other's sites", "charge": 0}, "method": {"name": "r²SCAN+rVV10 supercell, relaxed in a fixed cell", "program": "dft", "known_error": "It wasn't checked against measurement; in our tests larger cells changed it by up to 0.52 eV, and may change it by more where the two atoms aren't neighbours or leave their sites."}, "notes": ["Two nearby atoms of unlike elements, from among In, Sb and Te, were exchanged in a supercell of 49 atoms that repeats every 11.4 Å, and all atoms were relaxed in the fixed cell.", "An element's sites are numbered in the order in which the structure lists them.", "The values leave out spin–orbit coupling."], "caution": "Some of these results are doubtful; see the notes after them.", "structure": {"cell": {"a": 4.291, "c": 41.81}, "sites": [["In", "3a", 0, 0, 0], ["Sb", "6c", 0, 0, 0.4243], ["Te", "6c", 0, 0, 0.1317], ["Te", "6c", 0, 0, 0.2898]], "relaxed_in": "r²SCAN+rVV10", "starting_structure": "a calculated one from the Alexandria database"}, "values": {"energy_to_exchange_two_nearby_atoms_eV": -0.04}, "ground_state": {"method": "r²SCAN+rVV10", "program": "dft", "energy_above_hull_meV_per_atom": 37, "magnetic_order": "none"}, "notes_on_the_results": {"notes": ["The cheapest pair is In–Sb (4.54 Å), whose exchange takes −0.04 eV. Since that is below zero, the crystal is lower with some atoms exchanged than in this order.", "The mean distance to the atoms that were nearest to each site goes from 3.07 to 3.07 Å with Sb on In's site (6 Te) and from 3.09 to 3.05 Å with In on Sb's site (6 Te, which end at 2.98 to 3.13 Å).", "A learned potential (PET-OMat) gave DFT its first guesses, and found no other low minimum by pushing the atoms around this pair, leaving aside any in which it goes back. Also relaxed: Sb–Te1 (3.01 Å), 0.82 eV higher; Sb–Te2 (3.17 Å), 1.04 eV higher. That comparison is only on the relaxation's coarser k-points. Further pairs were relaxed only with that potential, which puts In–Te1 (5.51 Å) and In–Te2 (3.07 Å) higher, though it can misrank them."]}, "run_times": {"this_property": ["The learned potential PET-OMat, relaxations of a supercell with an antisite pair (49 atoms, 5 defect positions): 23 s on 16 vCPUs (Intel Xeon).", "r²SCAN+rVV10 relaxation in a fixed cell, 3 runs (49 atoms, 12 k-points): from 56 s (6 steps) to 89 s (9 steps) on 16 vCPUs (AMD EPYC), summing to 3.4 min.", "r²SCAN+rVV10 relaxation in a fixed cell (49 atoms, 12 k-points, 5 steps): 5 s on one H100 GPU.", "r²SCAN+rVV10 single point, 2 runs: 21 s (7 atoms, 700 k-points) and 3.6 min (49 atoms, 100 k-points) on 16 vCPUs (AMD EPYC).", "r²SCAN+rVV10 single point (7 atoms, 84 k-points): 20 s on 4 vCPUs (Intel Xeon).", "Together these used 2.1 vCPU-hours and 5 s of an H100.", "Its runs, timed or not, include those on the perfect crystal."]}}